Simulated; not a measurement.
{"material": "amorphous B₅₈H₃₃Si₉ at 1.526 g/cm³", "nominal_atomic_percent": {"B": 58.0, "H": 33.0, "Si": 9.0}, "how_its_cells_were_made": "Learned potentials (NEPs) cooled 6 melts of about 130 atoms (starting temperature 2000 to 2500 K) at 4.7 to 71 K/ps, at the stated density. Of several coolings of each, the amorphous one of lowest energy was annealed by the learned potential PET-MAD. The amorphous ones were 6 from NEP89. VASP, in r²SCAN+rVV10 without spin, then relaxed each glass's atoms at 0 K. Springs hindered gas molecules from forming while it was hot. The density is an input. So fast a quench leaves far more dangling bonds than a real film has, and the composition may really crystallise or unmix.", "cell": "Number 3 of 5. One cell's values scatter about the glass's.", "atoms_in_the_cell": {"B": 77, "H": 43, "Si": 12}, "structure": {"method": "A learned potential's quench, last relaxed in r²SCAN+rVV10 by our DFT code.", "cubic_cell_side_angstrom": 10.969, "positions_angstrom": {"B": [[9.91, 0.95, 9.51], [7.41, 0.93, 0.82], [7.87, 8.95, 3.06], [2.12, 0.75, 2.05], [6.9, 1.93, 10.28], [0.14, 8.63, 4.32], [10.2, 10.22, 4.44], [1.76, 3.13, 6.21], [4.38, 7.16, 8.72], [2.18, 9.19, 0.16], [3.81, 6.08, 9.9], [6.6, 2.45, 1.02], [3.63, 6.58, 0.55], [4.65, 1.8, 7.59], [9.08, 0.71, 1.44], [3.43, 9.92, 8.53], [2.54, 4.51, 5.48], [5.68, 2.7, 6.48], [1.16, 2.19, 1.97], [2.18, 6.28, 10.52], [2.64, 2.83, 4.56], [2.0, 9.04, 9.04], [5.4, 3.74, 4.94], [4.37, 3.48, 7.6], [7.9, 3.18, 9.46], [4.24, 4.65, 6.08], [10.16, 8.84, 5.7], [9.42, 8.7, 1.99], [3.43, 8.35, 7.98], [6.98, 3.67, 10.8], [5.65, 2.0, 4.78], [2.47, 7.09, 8.9], [4.94, 8.91, 8.89], [4.51, 10.41, 9.78], [9.74, 7.34, 4.62], [7.97, 2.1, 2.1], [3.93, 8.34, 0.86], [9.21, 10.35, 2.67], [3.03, 0.2, 3.46], [2.1, 1.48, 5.91], [10.67, 2.02, 1.12], [8.83, 7.36, 2.96], [2.89, 4.14, 7.14], [8.3, 10.49, 4.08], [2.03, 3.63, 1.73], [9.28, 3.02, 1.28], [10.53, 7.73, 2.95], [3.79, 2.5, 10.61], [8.73, 4.1, 10.82], [1.61, 1.51, 3.55], [1.43, 7.81, 10.24], [2.74, 10.48, 9.98], [8.78, 9.95, 5.7], [1.41, 3.22, 3.31], [2.8, 2.12, 1.06], [2.23, 7.55, 0.79], [5.14, 9.13, 10.73], [0.09, 1.97, 10.36], [8.54, 8.23, 5.85], [10.31, 0.59, 0.2], [8.64, 0.32, 10.59], [7.73, 3.72, 1.44], [10.46, 3.46, 0.08], [3.48, 0.81, 6.61], [5.16, 0.96, 6.16], [3.8, 10.13, 0.39], [3.84, 4.25, 4.37], [3.86, 1.19, 4.78], [8.34, 1.56, 9.19], [2.87, 2.33, 7.39], [4.38, 2.73, 3.84], [3.76, 0.36, 1.7], [4.94, 7.31, 10.49], [7.89, 7.58, 4.35], [10.75, 9.45, 2.8], [7.45, 9.18, 4.88], [9.72, 2.82, 9.42]], "H": [[0.24, 7.8, 10.2], [0.61, 3.37, 6.39], [8.66, 10.7, 6.61], [2.69, 10.06, 3.79], [1.81, 6.59, 8.05], [0.5, 3.86, 3.75], [9.54, 3.83, 4.8], [8.32, 10.18, 10.31], [2.17, 2.08, 8.44], [6.11, 4.5, 10.53], [6.9, 9.01, 2.37], [4.69, 5.73, 6.27], [10.11, 6.28, 5.03], [7.99, 1.14, 8.14], [10.34, 0.26, 8.64], [5.81, 10.95, 6.3], [2.33, 4.82, 7.93], [8.89, 5.27, 10.71], [10.96, 10.5, 0.22], [3.4, 8.27, 6.79], [6.02, 6.88, 10.72], [6.78, 2.91, 6.87], [5.94, 9.01, 8.25], [7.54, 4.65, 2.16], [9.09, 2.48, 6.72], [6.24, 9.26, 0.19], [1.03, 9.36, 8.44], [7.54, 3.75, 8.48], [7.06, 6.73, 4.45], [8.49, 6.41, 2.34], [4.33, 8.36, 2.0], [6.75, 0.01, 1.2], [3.26, 10.65, 7.32], [6.34, 4.38, 4.57], [10.15, 3.43, 8.49], [9.33, 8.61, 0.81], [5.05, 6.58, 7.93], [10.85, 8.82, 6.67], [8.22, 7.71, 6.87], [1.78, 5.4, 5.24], [6.31, 9.33, 5.2], [3.96, 5.81, 1.46], [1.3, 8.49, 4.6]], "Si": [[5.14, 1.29, 9.5], [1.02, 6.66, 2.14], [7.58, 1.45, 4.01], [4.75, 2.23, 1.82], [0.98, 4.87, 0.49], [4.26, 4.17, 9.53], [9.39, 2.42, 5.27], [2.06, 1.43, 10.05], [5.11, 10.87, 3.25], [1.05, 10.13, 1.49], [2.67, 5.14, 2.94], [0.28, 0.93, 4.96]]}}, "density": {"method": "It's an input.", "g_per_cm3": 1.53}, "pressure": {"method": "The static pressure at that density, in r²SCAN+rVV10 by our DFT code.", "known_error": "It was within 1.5 GPa of VASP's in 19 films. It depends on the quench, and isn't a prediction of a deposited film's stress.", "gpa": -1.5}, "thermal_conductivity": {"method": "Calculated by the harmonic theory of Allen and Feldman, in r²SCAN+rVV10 without spin, by our plane-wave PAW DFT code. That relaxed the cell's atoms again at its volume, to 0.003 eV/Å, and found its force constants by perturbation theory, at 500 eV and the k-point (¼, ¼, ¼). They were interpolated to 4×4×4 wavevectors. The long-ranged forces of the Born charges are left out in this cell, where the filled and empty levels at that k-point, which may be a defect's, lie within 0.5 eV, and the levels there are smeared by 0.05 eV. A mode's diffusivity sums its couplings to the others by the heat flux, and we gave that sum's delta function a Gaussian's standard deviation of 1.8 meV, which is four spacings of the lower half of the modes. The modes have Bose–Einstein statistics, and the structure is frozen at every temperature. Anharmonicity, the long free paths of sound waves, any electrons' heat and a film's interfaces are left out.", "known_error": "It failed its check, and can read far too low. For 17 films of silicon nitride, silicon and carbon at room temperature, it gave a median 0.7 of the measured value, and 0.4 to 1.0 for eight in ten. It told them apart no better than one constant does. Hydrogenated silicon came out at a third of the measured value, and a bulk diamond-like carbon at under a tenth. Three carbon films read 0.8 to 1.5 at room temperature, and 0.4 to 0.9 at 100 K.", "cautions": ["Some of these results are doubtful; see the notes after them."], "at_300_k_w_per_m_k": 0.41, "along_x_y_and_z_at_300_k_w_per_m_k": [0.378, 0.444, 0.407], "by_temperature_w_per_m_k": {"100 K": 0.205, "150 K": 0.28, "200 K": 0.336, "250 K": 0.378, "300 K": 0.41, "400 K": 0.454, "500 K": 0.48, "600 K": 0.497}, "notes_on_the_results": {"cautions": ["In this cell, halving or doubling the Gaussian changes the value at 100 K by 11%."]}}, "notes_on_the_results": {"remarks": ["At this density 1 of the 6 melts ended with a large hole, or with no network that runs through the cell in all three directions, and is left out."]}, "run_times": ["r²SCAN+rVV10 relaxation, perturbation theory and Allen–Feldman sums in our DFT code (132 atoms): 561 s on 16 vCPUs (AMD EPYC)."]}